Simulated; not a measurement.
{"subject": "Diffusion of Cu along the Σ5 (310)[001] symmetric tilt boundary of W (bcc)", "series": ["Solutes and the host's own atoms diffusing along the Σ5 (310)[001] symmetric tilt boundary of W (bcc), in which the moving element changes", "Diffusion of Cu along grain boundaries of W (bcc), in which the boundary changes", "Diffusion of Cu along the Σ5 (310)[001] symmetric tilt boundary of metals, in which the host changes"], "method": "Plane-wave PAW r²SCAN, at a cutoff of 450 eV, with no spin–orbit coupling, zero-point energy, tunnelling or entropy. The periodic cell has 130 sites and one defect, 9.4 Å from its images. Its size is fixed, as are the atoms at its second boundary, 13.3 Å away. The perfect crystal's cell has 128 sites, and meshes that are about as dense. A learned potential proposed the defect's forms and the hops between them, some of several atoms at once, within about 4.5 Å of the boundary. An optimiser of ours then relaxed on r²SCAN's forces the forms that might be lowest, and the forms and saddles of the lowest routes, aiming at 0.03 eV/Å, on 5 k-points and with a Gaussian smearing of 0.25 eV. Those runs had no spin. Hops in which atoms pass from site to site in a ring round the cell were left out. Each relaxed hop was traced from end to end, in steps that move no atom by more than about 1 Å, so a short one may have no points but its ends and its top. No frequencies were calculated. Each energy is a single point on 26 k-points, with a search for lower electronic states, extrapolated from a smearing of 0.15 eV. There the program solves a few k-points and interpolates to the rest, and the search's trials take a coarser mesh. The other methods are such single points on r²SCAN's deciding structures, on 26 k-points, scaled to their own volume of W: PBEsol (360 eV, lengths × 0.9952) and RPBE (360 eV, lengths × 1.0091). Lengths, charges and moments are r²SCAN's. A route is a chain of hops that carries Cu on without end, at least partly along the named direction, and its migration barrier is its highest point over that defect's lowest form. A guest and its vacancy or extra atom travel together, within about half the cell's width, so routes on which they part are left out. Each activation energy counts from the lowest state in its own cell, so where the boundary binds the mover it can have a higher one than the crystal and still carry more. An activation energy adds the cost of forming that defect from the lowest state of Cu in the same cell, with the host's atoms taken from or given to the perfect crystal.", "known_errors": "In random cases without a gap, a second search, twice as hard and on another potential, changed the easiest direction's value by 0.03 eV on average (2% of the mean value), and by over 0.1 eV in 4 of 32, and the other direction's by 0.02 eV on average (1% of the mean value), and by over 0.1 eV in 3 of 32. In tests, mostly of metals' grain boundaries, a new search in a cell of about twice the area changed the easiest direction's value by 0.15 eV on average (8% of the mean value), and by over 0.1 eV in 7 of 12, and the other direction's by 0.13 eV on average (6% of the mean value), and by over 0.1 eV in 3 of 11. One ordered boundary or interface at 0 K isn't a real one, which is more disordered and has many routes.", "lab_check": "This sort missed its lab check, of activation energies in metals. Differences between guests in one metal were off by 0.41 eV, or 148% of their measured size. Differences between metals' self-diffusion were off by 0.50 eV, or 54% of their measured size. Most guests' measurements are of the triple product, which includes segregation, and were compared with the route's top over the guest in the perfect crystal. The median of three of our higher-energy boundaries stood for a polycrystal. Each was taken in its easiest direction, though a real polycrystal needs the harder ones too.", "clean_boundary": {"method": "r²SCAN", "crystal": "bcc", "sigma": 5, "disorientation_deg": 36.87, "energy_J_m2": 2.387, "excess_volume_A": 0.31, "work_of_separation_J_m2": 5.77, "roomiest_hole_radius_A": 2.23, "roomiest_hole_radius_in_the_bulk_A": 1.77, "repeat_in_coincidence_cells": 1, "found_by": "A search of 2,115 trials on interatomic potentials, ranked by the learned PET-MAD, varied the grains' slide, the boundary's number of atoms and its repeat, at the crystal's composition. r²SCAN relaxed the lowest candidates, and this is the lowest of those that ended soundly, or the simplest that ties with it."}, "in_the_perfect_crystal": [{"defect": "Cu on a site", "searched": {"PET-MAD": {"starts": 5, "forms": 1}, "r²SCAN": {"forms": 1}}, "forms": [{"form": "A", "Cu": {"neighbours_A": {"W": [2.75, 2.75, 2.75, 2.75, 2.75, 2.75, 2.75, 2.75, 3.13, 3.13, 3.13, 3.13, 3.13, 3.13]}, "next_atom_beyond_those_A": 4.48, "Voronoi_volume_A3": 15.8, "from_the_nearest_W_site_A": 0.0, "Bader_charge_e": -0.23}, "over_the_lowest_form_eV": {"r²SCAN": 0.0}}], "lowest_form_over_the_lowest_state_of_Cu_here_eV": {"r²SCAN": 0.0, "PBEsol": 0.0, "RPBE": 0.0}}, {"defect": "Cu in place of W, with one W vacancy", "searched": {"PET-MAD": {"starts": 25, "forms": 6, "paths": 17}, "r²SCAN": {"forms": 2, "paths": 2, "further_tops_looked_at": 4}}, "forms": [{"form": "A", "Cu": {"neighbours_A": {"W": [2.7, 2.7, 2.7, 2.78, 2.78, 2.78, 2.9, 3.02, 3.02, 3.02, 3.23, 3.24, 3.24]}, "next_atom_beyond_those_A": 4.31, "Voronoi_volume_A3": 17.5, "from_the_nearest_W_site_A": 0.16, "Bader_charge_e": -0.23}, "emptiest_W_site_before_it_was_emptied": {"neighbours_A": {"W": [2.74, 2.74, 2.74, 2.74, 2.74, 2.74, 2.74, 2.74, 3.17, 3.17, 3.17, 3.17, 3.17, 3.17]}, "next_atom_beyond_those_A": 4.48, "Voronoi_volume_A3": 15.9}, "nearest_atom_to_that_site_now_A": 2.58, "Cu_to_that_A": 2.58, "over_the_lowest_form_eV": {"r²SCAN": 0.0}}, {"form": "B", "Cu": {"neighbours_A": {"W": [2.71, 2.71, 2.71, 2.72, 2.76, 2.76, 2.76, 2.76, 3.12, 3.13, 3.13, 3.13, 3.17]}, "next_atom_beyond_those_A": 4.44, "Voronoi_volume_A3": 16.0, "from_the_nearest_W_site_A": 0.03, "Bader_charge_e": -0.34}, "emptiest_W_site_before_it_was_emptied": {"neighbours_A": {"W": [2.74, 2.74, 2.74, 2.74, 2.74, 2.74, 2.74, 2.74, 3.17, 3.17, 3.17, 3.17, 3.17, 3.17]}, "next_atom_beyond_those_A": 4.48, "Voronoi_volume_A3": 15.9}, "nearest_atom_to_that_site_now_A": 2.71, "Cu_to_that_A": 3.14, "over_the_lowest_form_eV": {"r²SCAN": 0.43}}], "lowest_form_over_the_lowest_state_of_Cu_here_eV": {"r²SCAN": 3.37, "PBEsol": 3.24, "RPBE": 3.01}, "main_hops": [{"hop": 1, "between_forms": ["A", "A"], "atoms_that_move_A": [["Cu", 2.42]], "Cu_at_the_top": {"neighbours_A": {"W": [2.63, 2.63, 2.63, 2.63, 2.63, 2.63]}, "next_atom_beyond_those_A": 3.4, "Voronoi_volume_A3": 19.1, "Bader_charge_e": -0.21}, "top_over_its_two_ends_eV": {"r²SCAN": [0.54, 0.54]}, "top_over_the_lowest_form_eV": {"r²SCAN": 0.54}}, {"hop": 2, "between_forms": ["A", "B"], "atoms_that_move_A": [["W", 2.65]], "W_at_the_top": {"neighbours_A": {"W": [2.62, 2.63, 2.72, 2.72, 2.72], "Cu": [2.64]}, "next_atom_beyond_those_A": 3.18, "Voronoi_volume_A3": 19.3, "Bader_charge_e": 0.15}, "top_over_its_two_ends_eV": {"r²SCAN": [1.93, 1.5]}, "top_over_the_lowest_form_eV": {"r²SCAN": 1.93}}], "lowest_route_in_any_direction": {"hops_in_a_repeat": 5, "repeat_A": 2.74, "highest_hop": 2, "migration_barrier_eV": {"r²SCAN": 1.93, "PBEsol": 1.77, "RPBE": 1.74}}}, {"defect": "Cu as an interstitial, or on a site beside an interstitial W atom", "not_calculated": "The learned potential put this defect's forms, and any routes that it found, over 1 eV above another's."}], "at_the_boundary": [{"defect": "Cu on a site", "searched": {"PET-MAD": {"starts": 21, "forms": 5}, "r²SCAN": {"forms": 1}}, "forms": [{"form": "A", "Cu": {"height_A": 1.36, "neighbours_A": {"W": [2.55, 2.57, 2.64, 2.68, 2.73, 2.74, 2.95, 2.96, 2.96, 2.99]}, "next_atom_beyond_those_A": 3.35, "Voronoi_volume_A3": 16.2, "from_the_nearest_W_site_A": 0.26, "Bader_charge_e": -0.39}, "over_the_lowest_form_eV": {"r²SCAN": 0.0}}], "lowest_form_over_the_lowest_state_of_Cu_here_eV": {"r²SCAN": 0.0, "PBEsol": 0.0, "RPBE": 0.0}}, {"defect": "Cu in place of W, with one W vacancy", "not_calculated": "The learned potential put this defect's forms, and any routes that it found, over 1 eV above another's."}, {"defect": "Cu as an interstitial, or on a site beside an interstitial W atom", "searched": {"PET-MAD": {"starts": 155, "forms": 34, "paths": 44}, "r²SCAN": {"forms": 3, "paths": 3}}, "forms": [{"form": "A", "Cu": {"height_A": 0.0, "neighbours_A": {"W": [2.36, 2.36, 2.46, 2.46, 2.51, 2.51, 2.54, 2.54]}, "next_atom_beyond_those_A": 3.08, "Voronoi_volume_A3": 12.5, "from_the_nearest_W_site_A": 2.07, "Bader_charge_e": -0.85}, "over_the_lowest_form_eV": {"r²SCAN": 0.0}}, {"form": "B", "Cu": {"height_A": 1.25, "neighbours_A": {"W": [2.34, 2.36, 2.54, 2.57, 2.6, 2.62, 2.67, 2.87, 2.95]}, "next_atom_beyond_those_A": 3.44, "Voronoi_volume_A3": 14.0, "from_the_nearest_W_site_A": 0.99, "Bader_charge_e": -0.66}, "W_atom_farthest_off_a_site": {"height_A": 0.44, "neighbours_A": {"Cu": [2.34], "W": [2.44, 2.54, 2.59, 2.63, 2.68, 2.88, 2.91, 2.95]}, "next_atom_beyond_those_A": 3.24, "Voronoi_volume_A3": 14.5, "from_the_nearest_W_site_A": 1.44}, "Cu_to_that_A": 2.34, "host_atoms_well_off_their_sites": 1, "over_the_lowest_form_eV": {"r²SCAN": 1.23}}], "lowest_form_over_the_lowest_state_of_Cu_here_eV": {"r²SCAN": 0.06, "PBEsol": 0.08, "RPBE": 0.19}, "main_hops": [{"hop": 1, "between_forms": ["A", "B"], "atoms_that_move_A": [["Cu", 2.54], ["W", 1.47]], "Cu_at_the_top": {"height_A": 0.76, "neighbours_A": {"W": [2.34, 2.38, 2.4, 2.55, 2.57, 2.64, 2.95]}, "next_atom_beyond_those_A": 3.31, "Voronoi_volume_A3": 15.0, "Bader_charge_e": -0.55}, "top_over_its_two_ends_eV": {"r²SCAN": [2.52, 1.29]}, "top_over_the_lowest_form_eV": {"r²SCAN": 2.52}}], "lowest_route_along_[001]": {"hops_in_a_repeat": 3, "repeat_A": {"[001]": 1.58, "[1-30]": 5.01}, "highest_hop": 1, "migration_barrier_eV": {"r²SCAN": 2.52, "PBEsol": 2.21, "RPBE": 2.16}}, "lowest_route_along_[1-30]": {"hops_in_a_repeat": 3, "repeat_A": {"[001]": 1.58, "[1-30]": 5.01}, "highest_hop": 1, "migration_barrier_eV": {"r²SCAN": 2.52, "PBEsol": 2.21, "RPBE": 2.16}}}], "result": {"in the perfect crystal": {"carried_in_r²SCAN_by": "Cu in place of W, with one W vacancy", "activation_energy_eV": {"r²SCAN": 5.3, "PBEsol": 5.01, "RPBE": 4.75}}, "along [001]": {"carried_in_r²SCAN_by": "Cu as an interstitial, or on a site beside an interstitial W atom", "activation_energy_eV": {"r²SCAN": 2.57, "PBEsol": 2.29, "RPBE": 2.35}}, "along [1-30]": {"carried_in_r²SCAN_by": "Cu as an interstitial, or on a site beside an interstitial W atom", "activation_energy_eV": {"r²SCAN": 2.57, "PBEsol": 2.29, "RPBE": 2.35}}, "segregation_energy_eV_negative_if_bound": {"r²SCAN": -0.75, "PBEsol": -0.7, "RPBE": -0.64}, "easiest_top_over_the_lowest_state_in_the_perfect_crystal_eV": {"r²SCAN": 1.82, "PBEsol": 1.59, "RPBE": 1.7}, "easiest_direction_less_the_perfect_crystal_eV": {"r²SCAN": -2.73, "PBEsol": -2.71, "RPBE": -2.41}, "agreement": "The methods agree on the sign. In r²SCAN, PBEsol and RPBE the activation energy is lower along the boundary. They span 0.32 eV, or 12% of the largest.", "with_the_segregation_energy_counted": {"about": "That difference plus the segregation energy is the change in the activation energy of the flux of Cu, while it's dilute and in equilibrium with the perfect crystal. A strongly bound one soon fills its sites, and then gains less.", "easiest_direction_less_the_perfect_crystal_eV": {"r²SCAN": -3.48, "PBEsol": -3.42, "RPBE": -3.05}, "agreement": "The methods agree on the sign. In r²SCAN, PBEsol and RPBE that flux has a lower activation energy along the boundary. They span 0.43 eV, or 12% of the largest."}, "log10_rates": {"about": "The common logarithm of (kT/h) exp(−E/kT), per second, with that activation energy as E. The prefactor is assumed, and entropies and correlation are left out, so it may be off by a few powers of ten.", "at_100_C": {"easiest direction": {"r²SCAN": -21.8, "PBEsol": -18.0, "RPBE": -18.8, "spread": 3.8}, "perfect crystal": {"r²SCAN": -58.7, "PBEsol": -54.8, "RPBE": -51.3, "spread": 7.4}}, "at_400_C": {"easiest direction": {"r²SCAN": -6.1, "PBEsol": -4.0, "RPBE": -4.4, "spread": 2.1}, "perfect crystal": {"r²SCAN": -26.5, "PBEsol": -24.4, "RPBE": -22.4, "spread": 4.1}}}}, "structures": {"of": "Cu as an interstitial, or on a site beside an interstitial W atom, at the boundary, relaxed in r²SCAN", "cell_A": [[7.9225, 5.0106, 0.0], [-7.9225, 5.0106, 0.0], [0.0, 0.0, 26.6772]], "boundary_at_z_A": 13.34, "symbols": "W W W W W W W W W W W W W W W W W W W W W W W W W W W W W W W W W W W W W W W W W W W W W W W W W W W W W W W W W W W W W W W W W W W W W W W W W W W W W W W W W W W W W W W W W W W W W W W W W W W W W W W W W W W W W W W W W W W W W W W W W W W W W W W W W W Cu", "lowest_form_A": [[-1.58, 9.49, 0.0], [-1.21, 6.52, 1.23], [-1.96, 6.52, 25.45], [1.58, 9.49, 0.0], [1.96, 6.52, 1.23], [1.21, 6.52, 25.45], [3.17, 4.48, 0.0], [3.54, 1.51, 1.23], [2.8, 1.51, 25.45], [4.75, 9.49, 0.0], [5.13, 6.52, 1.23], [4.38, 6.52, 25.45], [7.92, 9.49, 0.0], [8.3, 6.52, 1.23], [7.55, 6.52, 25.45], [-2.88, 8.52, 2.14], [-2.88, 5.5, 3.15], [-1.3, 7.52, 4.16], [-2.89, 9.52, 5.15], [-2.9, 6.51, 6.14], [-1.31, 8.52, 7.15], [-4.5, 5.5, 8.13], [-2.91, 7.51, 9.14], [-1.33, 9.52, 10.15], [-1.35, 6.5, 11.18], [-2.84, 8.52, 12.11], [-3.12, 5.46, 13.34], [-3.3, 8.6, 14.75], [-1.82, 6.48, 15.51], [-1.8, 9.55, 16.58], [-3.42, 7.5, 17.57], [-1.85, 5.51, 18.53], [-1.85, 8.52, 19.53], [-3.44, 6.51, 20.54], [-0.28, 9.52, 21.53], [-1.87, 7.52, 22.52], [-3.46, 5.5, 23.53], [-3.46, 8.52, 24.54], [0.29, 8.52, 2.14], [0.29, 5.5, 3.15], [1.87, 7.52, 4.16], [0.28, 9.52, 5.15], [0.28, 6.51, 6.14], [1.86, 8.51, 7.15], [-1.33, 5.51, 8.14], [0.26, 7.5, 9.14], [1.83, 9.52, 10.15], [1.85, 6.51, 11.18], [0.3, 8.48, 12.09], [-0.02, 5.54, 13.33], [-0.3, 8.5, 14.6], [1.33, 6.49, 15.49], [1.33, 9.52, 16.53], [-0.25, 7.5, 17.54], [1.32, 5.5, 18.52], [1.32, 8.51, 19.52], [-0.28, 6.51, 20.54], [2.89, 9.52, 21.53], [1.3, 7.52, 22.52], [-0.29, 5.5, 23.52], [-0.29, 8.52, 24.54], [1.87, 3.51, 2.14], [1.88, 0.49, 3.15], [3.45, 2.51, 4.16], [1.86, 4.51, 5.15], [1.86, 1.5, 6.14], [3.44, 3.5, 7.15], [0.26, 0.49, 8.15], [1.84, 2.49, 9.11], [3.42, 4.52, 10.14], [3.41, 1.47, 11.06], [1.72, 3.58, 11.93], [1.53, 0.45, 13.33], [1.26, 3.51, 14.57], [2.92, 1.47, 15.61], [2.91, 4.52, 16.54], [1.32, 2.5, 17.54], [2.91, 0.49, 18.55], [2.9, 3.51, 19.53], [1.31, 1.5, 20.54], [4.47, 4.51, 21.53], [2.88, 2.51, 22.52], [1.29, 0.49, 23.52], [1.29, 3.51, 24.54], [3.46, 8.52, 2.14], [3.46, 5.5, 3.15], [5.04, 7.52, 4.16], [3.45, 9.52, 5.14], [3.45, 6.51, 6.14], [5.02, 8.51, 7.15], [1.85, 5.51, 8.14], [3.43, 7.5, 9.14], [5.0, 9.52, 10.14], [5.0, 6.49, 11.19], [3.49, 8.5, 12.1], [3.17, 5.44, 13.34], [2.84, 8.5, 14.58], [4.49, 6.51, 15.5], [4.5, 9.52, 16.53], [2.9, 7.5, 17.54], [4.49, 5.51, 18.53], [4.48, 8.52, 19.52], [2.89, 6.51, 20.53], [6.06, 9.52, 21.53], [4.46, 7.52, 22.52], [2.88, 5.5, 23.52], [2.88, 8.52, 24.54], [6.63, 8.52, 2.14], [6.63, 5.5, 3.15], [8.21, 7.52, 4.16], [6.62, 9.52, 5.15], [6.61, 6.51, 6.14], [8.19, 8.52, 7.14], [5.02, 5.5, 8.15], [6.59, 7.5, 9.13], [8.14, 9.55, 10.09], [8.15, 6.48, 11.17], [6.64, 8.5, 12.08], [6.35, 5.54, 13.35], [6.03, 8.48, 14.59], [7.68, 6.51, 15.5], [7.66, 9.52, 16.52], [6.08, 7.51, 17.54], [7.67, 5.51, 18.54], [7.65, 8.52, 19.53], [6.06, 6.51, 20.54], [9.23, 9.52, 21.53], [7.63, 7.52, 22.52], [6.04, 5.5, 23.53], [6.05, 8.52, 24.54], [3.17, 2.36, 13.34]], "top_of_the_easiest_route_A": [[-1.58, 9.49, 0.0], [-1.21, 6.52, 1.23], [-1.96, 6.52, 25.45], [1.58, 9.49, 0.0], [1.96, 6.52, 1.23], [1.21, 6.52, 25.45], [3.17, 4.48, 0.0], [3.54, 1.51, 1.23], [2.8, 1.51, 25.45], [4.75, 9.49, 0.0], [5.13, 6.52, 1.23], [4.38, 6.52, 25.45], [7.92, 9.49, 0.0], [8.3, 6.52, 1.23], [7.55, 6.52, 25.45], [-2.88, 8.51, 2.14], [-2.88, 5.47, 3.15], [-1.31, 7.48, 4.16], [-2.9, 9.46, 5.15], [-2.92, 6.45, 6.14], [-1.33, 8.44, 7.16], [-4.52, 5.44, 8.14], [-2.93, 7.43, 9.18], [-1.34, 9.37, 10.22], [-1.29, 6.32, 11.04], [-2.02, 8.04, 12.65], [-3.25, 5.57, 13.36], [-3.36, 8.71, 14.77], [-1.81, 6.61, 15.49], [-1.79, 9.64, 16.59], [-3.4, 7.59, 17.57], [-1.83, 5.59, 18.52], [-1.84, 8.59, 19.53], [-3.42, 6.57, 20.54], [-0.26, 9.57, 21.53], [-1.86, 7.56, 22.52], [-3.45, 5.53, 23.52], [-3.45, 8.54, 24.54], [0.29, 8.51, 2.14], [0.29, 5.47, 3.15], [1.86, 7.48, 4.16], [0.26, 9.47, 5.15], [0.26, 6.45, 6.13], [1.84, 8.45, 7.15], [-1.36, 5.43, 8.1], [0.27, 7.42, 9.12], [1.84, 9.45, 10.14], [1.82, 6.33, 11.08], [0.61, 8.38, 12.23], [-0.09, 5.6, 13.37], [-0.23, 8.67, 14.65], [1.33, 6.63, 15.52], [1.37, 9.65, 16.56], [-0.24, 7.6, 17.55], [1.33, 5.59, 18.53], [1.33, 8.59, 19.53], [-0.26, 6.57, 20.54], [2.9, 9.57, 21.53], [1.31, 7.56, 22.52], [-0.29, 5.53, 23.52], [-0.28, 8.54, 24.54], [1.87, 3.5, 2.13], [1.87, 0.46, 3.15], [3.44, 2.47, 4.16], [1.85, 4.45, 5.14], [1.84, 1.43, 6.14], [3.42, 3.43, 7.15], [0.23, 0.4, 8.16], [1.8, 2.4, 9.13], [3.36, 4.38, 10.13], [3.34, 1.43, 11.16], [1.33, 3.44, 12.01], [1.6, 0.66, 13.36], [1.45, 3.61, 14.59], [2.98, 1.6, 15.51], [2.93, 4.63, 16.57], [1.35, 2.59, 17.54], [2.94, 0.58, 18.53], [2.92, 3.58, 19.53], [1.33, 1.56, 20.54], [4.49, 4.56, 21.54], [2.89, 2.55, 22.52], [1.3, 0.52, 23.52], [1.3, 3.53, 24.54], [3.46, 8.51, 2.13], [3.46, 5.47, 3.15], [5.03, 7.48, 4.16], [3.43, 9.47, 5.14], [3.43, 6.44, 6.14], [5.0, 8.44, 7.14], [1.84, 5.42, 8.11], [3.42, 7.41, 9.14], [4.95, 9.44, 10.11], [4.94, 6.33, 11.18], [3.48, 8.41, 12.09], [3.0, 5.95, 13.46], [2.89, 8.63, 14.61], [4.52, 6.64, 15.56], [4.54, 9.63, 16.53], [2.92, 7.6, 17.55], [4.51, 5.6, 18.56], [4.5, 8.59, 19.53], [2.91, 6.57, 20.54], [6.07, 9.57, 21.53], [4.48, 7.56, 22.52], [2.88, 5.53, 23.52], [2.89, 8.54, 24.54], [6.62, 8.51, 2.13], [6.62, 5.47, 3.15], [8.2, 7.48, 4.16], [6.6, 9.47, 5.14], [6.59, 6.44, 6.14], [8.17, 8.43, 7.12], [5.0, 5.4, 8.16], [6.54, 7.39, 9.13], [8.09, 9.42, 10.01], [8.06, 6.34, 11.15], [6.5, 8.48, 12.04], [6.34, 5.7, 13.39], [6.07, 8.59, 14.58], [7.73, 6.63, 15.51], [7.69, 9.62, 16.51], [6.11, 7.6, 17.55], [7.69, 5.6, 18.55], [7.67, 8.59, 19.52], [6.08, 6.58, 20.54], [9.24, 9.57, 21.53], [7.65, 7.56, 22.52], [6.05, 5.53, 23.52], [6.06, 8.54, 24.54], [3.6, 3.64, 12.58]]}, "run_times": ["search for forms and paths on the learned potential PET-MAD, 12 runs (127 to 131 atoms): 2 to 1,588 s each on 8 vCPUs (AMD EPYC, Intel Xeon).", "search for forms and paths on the learned potential PET-MAD, 2 runs (129 to 131 atoms): 832 to 2,022 s each on 16 vCPUs (AMD EPYC).", "force constants on the learned potential PET-MAD, from which DFT's optimiser starts, 4 runs (130 to 131 atoms): 33 to 66 s each on 8 vCPUs (AMD EPYC, Intel Xeon).", "r²SCAN relaxations of forms, paths and saddles in the DFT code, 4 runs (130 to 131 atoms): 17 to 72 s each on one H100.", "r²SCAN single point, with a search for lower electronic states, in the DFT code, 11 runs (127 to 131 atoms): 34 to 51 s each on one H100.", "PBEsol stresses of the perfect crystal, for its lattice, in the DFT code (1 atoms): 4 s on 16 vCPUs (AMD EPYC).", "PBEsol single point, with a search for lower electronic states, in the DFT code, 7 runs (127 to 131 atoms): 16 to 29 s each on one H100.", "RPBE stresses of the perfect crystal, for its lattice, in the DFT code (1 atoms): 5 s on 16 vCPUs (AMD EPYC).", "RPBE single point, with a search for lower electronic states, in the DFT code, 7 runs (127 to 131 atoms): 16 to 28 s each on one H100.", "r²SCAN relaxations of forms, paths and saddles in the DFT code, 6 runs (127 to 128 atoms): 354 to 1,187 s each on 8 vCPUs (AMD EPYC 9755).", "PBEsol single point, with a search for lower electronic states, in the DFT code (128 atoms): 95 s on 16 vCPUs (AMD EPYC).", "RPBE single point, with a search for lower electronic states, in the DFT code (128 atoms): 134 s on 16 vCPUs (AMD EPYC)."]}